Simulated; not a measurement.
{"formula": "C12H12MnN10O2", "space_group": "P2_1/c", "property": "orbital make-up of the electronic states", "method": {"name": "r²SCAN+rVV10, with Löwdin's projections of the states", "program": "our DFT code", "known_error": "In our tests on 61 crystals, our DFT code and VASP agreed within 0.05 eV on a centre and 1 point on a share nine times in ten, but another choice of orbitals often changes a share by 10 to 60% of itself, and typically moves a centre by 0.1 eV, or by 0.3 for an early metal's d and 0.7 for a metal's p."}, "notes": ["Our DFT code projects the states on free atoms' orbitals, made orthogonal by Löwdin's method, and our own script averages over energy, so counts and shares are approximate.", "A shell's centre is the mean energy of the middle 80% of its filled states, over all its element's atoms, and its marks are the means around their 10% and 90% points. Its count includes its share of the bonds, so a formally empty shell has one too.", "Energies are from the valence-band top, and states are counted down to −12 eV. A shell may have gaps between its marks, so its centre is a mean and needn't be a level. Weight in a distant band can pull a mark far out, and the centre too.", "The shares of the highest filled and the lowest empty state are means over any states that are degenerate with them. Those within 0.3 eV can differ, since a flatter band nearby can outweigh that state.", "The rest of the states lies in shells that aren't named, such as most elements' outer s, or in no orbital, as between the atoms. Most metals' empty p shells aren't projected on, so their neighbours' counts and shares take in part of that weight.", "The remaining notes are on the crystal's structure and ground state.", "Without a U, the gap in r²SCAN+rVV10 of a compound with moments on an open d shell can be several times too narrow.", "r²SCAN+rVV10 can choose the wrong magnetic order, or give one to a crystal that really has none."], "caution": "Some of these results are doubtful; see the notes after them.", "structure": {"cell": {"a": 7.888, "b": 12.92, "c": 7.299, "beta": 99.93}, "sites": [["Mn", "2a", 0, 0, 0], ["C", "4e", 0.0704, 0.2245, 0.9512], ["C", "4e", 0.2168, 0.1773, 0.8858], ["C", "4e", 0.3377, 0.023, 0.8145], ["C", "4e", 0.3476, 0.2343, 0.8282], ["C", "4e", 0.4709, 0.0741, 0.7507], ["C", "4e", 0.477, 0.1816, 0.7601], ["O", "4e", 0.1489, 0.0112, 0.284], ["N", "4e", 0.0358, 0.1752, 0.4627], ["N", "4e", 0.0534, 0.6674, 0.4928], ["N", "4e", 0.113, 0.6716, 0.9731], ["N", "4e", 0.1665, 0.7346, 0.4457], ["N", "4e", 0.214, 0.0731, 0.882], ["H", "4e", 0.1097, 0.0681, 0.3585], ["H", "4e", 0.1469, 0.5527, 0.858], ["H", "4e", 0.3285, 0.5609, 0.3131], ["H", "4e", 0.3456, 0.1819, 0.3354], ["H", "4e", 0.419, 0.7234, 0.7864], ["H", "4e", 0.4297, 0.5303, 0.8003]], "relaxed_in": "r²SCAN+rVV10", "starting_structure": "a measured one from the Crystallography Open Database"}, "values": {"filled_shells": {"Mn 3d": {"electrons_per_atom": 5.2, "centre_eV": -1.97, "lower_mark_eV": -4.8, "upper_mark_eV": -0.1}, "C 2p": {"electrons_per_atom": 2.5, "centre_eV": -6.24, "lower_mark_eV": -10.1, "upper_mark_eV": -2.8}, "O 2p": {"electrons_per_atom": 5.1, "centre_eV": -5.62, "lower_mark_eV": -9.2, "upper_mark_eV": -3.1}, "N 2p": {"electrons_per_atom": 3.2, "centre_eV": -5.3, "lower_mark_eV": -10.3, "upper_mark_eV": -2.9}, "H 1s": {"electrons_per_atom": 0.6, "centre_eV": -7.5, "lower_mark_eV": -10.3, "upper_mark_eV": -4.8}}, "shares_within_0.3_eV_of_the_valence_band_top_percent": {"Mn 3d": 63, "N 2p": 17, "O 2p": 9, "C 2p": 2, "H 1s": 1, "the rest": 8}, "shares_within_0.3_eV_of_the_conduction_band_bottom_percent": {"C 2p": 59, "N 2p": 34, "Mn 3d": 3, "the rest": 4}, "shares_of_the_highest_filled_state_percent": {"Mn 3d": 60, "N 2p": 25, "C 2p": 3, "H 1s": 1, "O 2p": 1, "the rest": 10}, "shares_of_the_lowest_empty_state_percent": {"C 2p": 61, "N 2p": 31, "Mn 3d": 4, "the rest": 4}}, "ground_state": {"method": "r²SCAN+rVV10", "program": "our DFT code", "energy_above_hull_meV_per_atom": 231, "magnetic_order": "antiferromagnetic", "kind_of_order_is_decided_in_this_method": false}, "notes_on_the_results": {"notes": ["What a shell has below the lowest energy that is counted, as in the 2s bands of N, O and F, is left out, so its count can be short. That limit may run through a band here, so the marks and centres of C 2p, N 2p and H 1s may depend on it.", "The remaining notes are on the crystal's structure and ground state.", "The magnetic order is undecided, since the lowest states are too close to rank with confidence. The spins lie 7.3 Å or more apart and hardly couple, so they would be paramagnetic at all but the lowest temperatures."]}, "run_times": {"this_property": ["Our DFT code, r²SCAN+rVV10 single point with density of states (74 atoms, 48 k-points, 280-point k-mesh for the density of states, spin-polarised): 14 min on 16 vCPUs (Intel Xeon)."]}}